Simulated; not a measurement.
{"material": "amorphous SiO₂/largely crystalline HfO₂ with an oxide layer of 75% Ge and 25% In", "family": "dipole layers between amorphous silica and largely crystalline hafnia", "design": {"dopant": "In", "codopant": "Ge", "share": 75}, "added_cations_1e14_per_cm2": {"Ge": 5.44, "In": 1.81}, "method": "Learned potentials made this structure. NEP89 quenched the two films, and PET-MAD relaxed them, and then, with every mass set to 25 u, melted the middle of the stack at 5000 K, held it at 3200 K for 4.5 ps, cooled it to 1400 K in 9 ps and then to 100 K, and relaxed it. r²SCAN at 500 eV (PAW, Γ point, dipole correction) then relaxed it for up to 12 steps, towards 0.12 eV/Å. Atoms tagged 0 stayed where the potentials put them, and those tagged 2 moved as one body. The undoped stacks' and crystalline oxides' values were calculated beforehand in the DFT code, with the same PAW files. A threshold shift is the vacuum step of a blank, which is the same stack with a layer of HfO₂, less this stack's.", "check_against_measurements": "This method missed its check: for six elements, differences between mean shifts were 0.32 V off, where 0.25 was allowed and predicting no change gives 0.44. That supports a large change's direction, and not its size. The other quantities are unchecked. No measured shift was compared for Ge. No measured shift was compared for In.", "limits": "There is no silicon channel, gate metal or fixed charge, and the layer was put at the interface by hand. The potentials have no explicit long-range electrostatics. PET-MAD's energies favour large dipoles more than r²SCAN's do, so it probably exaggerates differences between layers. The slab's free faces can set its gap. The melt's height is fixed by an assumed volume for each oxide, which the added thickness mostly repeats.", "note": "This is one small glass. Its step scatters from glass to glass by 0.6 to 1.2 V, depending on the layer, so only the mean of many is a prediction. A state's shares are as the DFT code divides it among the atoms, and another division would give other shares.", "zero_of_the_shifts": "The blank only adds HfO₂ to HfO₂, which should shift nothing, yet its vacuum step lies 0.26 ± 0.05 V from that of the stack with no layer, for an unknown cause. So the zero of these shifts is unsure by about that much, and those from the blank were mostly more negative than the measured ones. This layer's mean shift is negative from the blank and positive from the stack with no layer, so the calculation doesn't show which way it moves a threshold.", "threshold_shift_of_all_cells_V": {"mean": -0.107, "standard_error": 0.071, "cells": 124, "mean_from_the_stack_with_no_layer": 0.168}, "r2SCAN": {"vacuum_step_hafnia_less_silica_eV": -0.674, "slab_gap_eV": 2.858, "highest_filled_state_shares": {"Si": 0.0, "O": 0.95, "Hf": 0.05, "Ge": 0.0, "In": 0.0}, "lowest_empty_state_shares": {"Si": 0.03, "O": 0.55, "Hf": 0.03, "Ge": 0.07, "In": 0.33}, "threshold_shift_V": -1.178, "largest_force_left_eV_per_angstrom": 0.101, "dopants": {"Ge": {"effective_coordination_number": 3.97, "oxygen_bond_angstrom": 1.75, "share_of_its_oxygens_on_Si": 0.45, "share_of_its_oxygens_on_Hf": 0.25}, "In": {"effective_coordination_number": 4.44, "oxygen_bond_angstrom": 2.113, "share_of_its_oxygens_on_Si": 0.22, "share_of_its_oxygens_on_Hf": 0.56}}, "Si_O_Si_bridges": 43, "oxygens_on_one_Si": 10, "O_O_bonds": 0}, "structure_from_the_learned_potentials": {"cell_angstrom": [10.5, 10.5, 29.0], "elements": "Si Si Si O O O O O Si O O O O O O O O O Si O Si O O O Si O O O O O Si O Si O O Si Si O Si Si Si O O O Si O O O Si O O Si O Si Si O O O O O O O O Si O O O Si Si O Si Si Hf O O Hf Hf O Hf O O O O O O Hf O Hf O Hf Hf O O Hf Hf O O O O Hf O O Hf O O O O Hf Hf Hf O Hf O O O O O Hf O O O O O Hf O Hf Hf O Hf O O O Hf O Hf O O O O O Hf O O O Ge In In Ge Ge O O O Ge O O O O Ge O O O O O O O Ge O", "tags": "10100011001001011011010010101011010110001111011001101101000110010101100012212221222112122222121212221112112111221111212111212122111122222121112111111111111111111111111", "positions_angstrom": [[5.583, 7.457, 11.275], [5.356, 6.507, 5.869], [5.556, 1.57, 9.222], [4.18, 5.397, 5.708], [1.628, 4.806, 5.636], [1.114, 8.47, 7.803], [4.756, 2.393, 10.343], [4.178, 5.067, 15.281], [8.049, 5.33, 6.081], [6.78, 2.412, 8.534], [1.502, 1.738, 14.402], [6.089, 2.103, 6.017], [2.906, 4.525, 7.932], [3.167, 2.614, 16.357], [0.042, 10.028, 6.004], [0.327, 4.191, 11.706], [6.654, 6.339, 11.672], [6.75, 5.894, 5.276], [2.785, 5.56, 9.18], [9.205, 6.899, 12.289], [1.043, 8.726, 6.211], [5.621, 7.871, 9.722], [2.514, 9.02, 5.652], [9.442, 9.755, 8.337], [0.636, 2.132, 9.384], [4.476, 9.098, 7.555], [2.384, 8.506, 12.204], [7.927, 3.803, 6.589], [1.749, 0.448, 12.133], [8.487, 1.21, 6.786], [0.333, 4.798, 10.208], [2.167, 1.933, 9.946], [0.017, 8.71, 8.961], [1.378, 6.011, 9.928], [3.513, 2.834, 5.995], [2.503, 1.399, 13.199], [9.634, 3.054, 11.891], [0.571, 7.324, 5.55], [4.574, 1.642, 6.368], [4.758, 7.742, 8.389], [3.268, 2.898, 10.707], [9.948, 2.037, 10.584], [6.183, 0.3, 10.074], [5.67, 8.917, 12.008], [0.358, 5.767, 5.989], [0.696, 3.7, 9.093], [0.73, 9.314, 10.288], [5.62, 6.753, 7.452], [9.351, 6.058, 8.515], [4.136, 6.778, 11.583], [9.267, 5.092, 9.792], [4.083, 9.208, 5.974], [3.292, 4.495, 10.353], [3.204, 7.297, 12.773], [9.804, 0.37, 7.208], [9.597, 7.455, 9.277], [4.896, 7.964, 5.25], [0.142, 5.61, 7.61], [4.504, 1.344, 7.973], [8.261, 3.992, 11.983], [2.361, 6.24, 13.703], [0.369, 1.413, 7.913], [4.37, 0.25, 5.55], [3.372, 6.392, 14.996], [9.456, 5.36, 5.254], [10.492, 9.179, 12.868], [3.315, 7.041, 8.555], [1.165, 9.491, 11.829], [6.56, 10.229, 11.56], [8.207, 6.273, 7.401], [3.06, 4.377, 6.309], [7.349, 2.369, 6.998], [6.423, 7.518, 18.42], [9.896, 5.188, 23.694], [6.399, 7.995, 23.749], [8.163, 10.16, 19.601], [1.15, 9.146, 23.318], [9.898, 10.438, 23.695], [8.147, 3.895, 23.323], [9.864, 2.484, 16.216], [1.148, 7.676, 21.928], [1.146, 5.152, 21.736], [2.897, 5.188, 23.69], [9.935, 6.285, 20.033], [8.143, 3.482, 18.143], [2.898, 1.312, 22.22], [1.167, 6.239, 18.12], [8.15, 9.145, 23.323], [6.395, 2.745, 23.75], [6.397, 1.309, 22.225], [1.147, 3.896, 23.318], [8.145, 2.424, 21.936], [5.325, 3.83, 17.57], [2.899, 6.562, 22.22], [8.194, 4.891, 19.654], [4.656, 10.401, 21.737], [6.385, 9.036, 19.778], [2.899, 7.998, 23.745], [4.653, 5.152, 21.738], [4.648, 3.896, 23.32], [1.11, 3.488, 18.11], [2.885, 6.277, 20.078], [1.103, 10.095, 19.578], [8.148, 7.675, 21.934], [6.046, 10.41, 15.364], [8.124, 8.884, 17.843], [8.147, 5.149, 21.74], [2.817, 7.524, 18.363], [9.934, 7.473, 18.24], [2.71, 2.198, 18.27], [4.65, 7.676, 21.932], [9.896, 1.31, 22.222], [4.658, 6.417, 18.225], [1.1, 0.956, 18.093], [2.949, 9.02, 19.749], [6.396, 6.305, 20.117], [8.147, 10.4, 21.74], [6.473, 2.354, 18.501], [6.397, 5.186, 23.697], [9.802, 1.037, 19.975], [3.095, 3.762, 19.552], [8.094, 6.325, 18.249], [1.146, 10.401, 21.736], [9.912, 2.39, 18.251], [9.901, 7.997, 23.746], [4.635, 10.235, 19.578], [4.651, 9.146, 23.32], [1.146, 2.425, 21.929], [1.16, 4.881, 19.606], [7.987, 0.949, 17.917], [6.466, 1.048, 20.097], [6.347, 3.764, 19.932], [6.399, 6.559, 22.224], [4.648, 2.426, 21.93], [9.897, 6.561, 22.221], [6.398, 10.436, 23.698], [2.899, 10.438, 23.688], [9.914, 3.775, 19.868], [2.896, 2.748, 23.744], [4.682, 8.936, 17.829], [4.698, 4.984, 19.626], [2.866, 1.008, 20.058], [9.898, 2.747, 23.747], [9.821, 8.973, 19.755], [10.288, 1.662, 14.781], [4.888, 8.717, 15.781], [8.089, 10.158, 16.176], [4.561, 3.529, 16.017], [8.019, 7.009, 15.344], [3.052, 2.665, 12.321], [9.625, 2.255, 13.258], [7.958, 8.484, 14.27], [5.455, 1.104, 14.167], [4.284, 7.563, 14.067], [9.501, 7.18, 16.192], [1.121, 8.718, 18.031], [6.353, 0.9, 12.685], [8.889, 8.578, 12.765], [3.076, 7.388, 16.217], [3.799, 0.616, 13.869], [5.655, 2.68, 14.888], [8.089, 9.651, 11.619], [4.689, 1.243, 18.21], [9.576, 0.082, 14.936], [7.709, 5.627, 14.287], [8.003, 5.63, 12.54], [6.508, 7.405, 16.226]]}, "structure_after_r2SCAN": {"cell_angstrom": [10.5, 10.5, 29.0], "elements": "Si Si Si O O O O O Si O O O O O O O O O Si O Si O O O Si O O O O O Si O Si O O Si Si O Si Si Si O O O Si O O O Si O O Si O Si Si O O O O O O O O Si O O O Si Si O Si Si Hf O O Hf Hf O Hf O O O O O O Hf O Hf O Hf Hf O O Hf Hf O O O O Hf O O Hf O O O O Hf Hf Hf O Hf O O O O O Hf O O O O O Hf O Hf Hf O Hf O O O Hf O Hf O O O O O Hf O O O Ge In In Ge Ge O O O Ge O O O O Ge O O O O O O O Ge O", "tags": "10100011001001011011010010101011010110001111011001101101000110010101100012212221222112122222121212221112112111221111212111212122111122222121112111111111111111111111111", "positions_angstrom": [[5.609, 7.4, 11.206], [5.356, 6.507, 5.869], [5.568, 1.543, 9.216], [4.18, 5.397, 5.708], [1.628, 4.806, 5.636], [1.114, 8.47, 7.803], [4.777, 2.343, 10.358], [4.229, 4.914, 15.03], [8.049, 5.33, 6.081], [6.78, 2.412, 8.534], [1.486, 1.624, 14.343], [6.089, 2.103, 6.017], [2.906, 4.525, 7.932], [3.176, 2.509, 16.166], [0.042, 10.028, 6.004], [0.294, 4.122, 11.692], [6.655, 6.252, 11.562], [6.75, 5.894, 5.276], [2.797, 5.548, 9.191], [9.216, 6.766, 12.179], [1.043, 8.726, 6.211], [5.674, 7.883, 9.677], [2.514, 9.02, 5.652], [9.442, 9.755, 8.337], [0.664, 2.121, 9.363], [4.476, 9.098, 7.555], [2.418, 8.444, 12.101], [7.927, 3.803, 6.589], [1.761, 0.386, 12.083], [8.487, 1.21, 6.786], [0.334, 4.776, 10.216], [2.192, 1.912, 9.913], [0.017, 8.71, 8.961], [1.396, 5.985, 9.961], [3.513, 2.834, 5.995], [2.509, 1.333, 13.154], [9.616, 2.96, 11.82], [0.571, 7.324, 5.55], [4.574, 1.642, 6.368], [4.758, 7.742, 8.389], [3.286, 2.864, 10.698], [9.958, 1.975, 10.512], [6.19, 0.24, 10.012], [5.692, 8.842, 11.971], [0.358, 5.767, 5.989], [0.711, 3.693, 9.092], [0.758, 9.329, 10.242], [5.62, 6.753, 7.452], [9.351, 6.058, 8.515], [4.145, 6.719, 11.418], [9.275, 5.082, 9.781], [4.083, 9.208, 5.974], [3.31, 4.456, 10.339], [3.199, 7.189, 12.617], [9.804, 0.37, 7.208], [9.605, 7.451, 9.282], [4.896, 7.964, 5.25], [0.142, 5.61, 7.61], [4.504, 1.344, 7.973], [8.231, 3.868, 11.863], [2.365, 6.097, 13.501], [0.369, 1.413, 7.913], [4.37, 0.25, 5.55], [3.371, 6.221, 14.805], [9.456, 5.36, 5.254], [10.513, 9.039, 12.782], [3.315, 7.041, 8.555], [1.19, 9.432, 11.784], [6.594, 10.134, 11.48], [8.207, 6.273, 7.401], [3.06, 4.377, 6.309], [7.349, 2.369, 6.998], [6.396, 7.313, 18.213], [9.865, 4.964, 23.475], [6.368, 7.771, 23.53], [8.133, 9.946, 19.4], [1.118, 8.922, 23.099], [9.867, 10.214, 23.476], [8.115, 3.672, 23.104], [9.784, 2.385, 16.054], [1.117, 7.452, 21.709], [1.115, 4.928, 21.517], [2.865, 4.965, 23.47], [9.904, 6.073, 19.805], [8.107, 3.282, 17.964], [2.867, 1.089, 22.0], [1.142, 6.033, 17.898], [8.118, 8.921, 23.104], [6.363, 2.522, 23.531], [6.366, 1.085, 22.006], [1.116, 3.672, 23.099], [8.114, 2.201, 21.717], [5.328, 3.697, 17.405], [2.867, 6.339, 22.001], [8.157, 4.691, 19.442], [4.625, 10.178, 21.518], [6.351, 8.827, 19.561], [2.867, 7.775, 23.526], [4.622, 4.929, 21.519], [4.617, 3.672, 23.101], [1.08, 3.285, 17.91], [2.85, 6.061, 19.857], [1.077, 9.894, 19.359], [8.117, 7.452, 21.715], [6.048, 10.264, 15.219], [8.096, 8.684, 17.634], [8.116, 4.925, 21.52], [2.787, 7.32, 18.164], [9.92, 7.269, 18.03], [2.679, 2.006, 18.052], [4.619, 7.453, 21.712], [9.864, 1.086, 22.003], [4.631, 6.235, 18.021], [1.069, 0.755, 17.863], [2.925, 8.813, 19.547], [6.376, 6.087, 19.891], [8.116, 10.176, 21.521], [6.447, 2.156, 18.312], [6.366, 4.962, 23.478], [9.782, 0.821, 19.77], [3.074, 3.554, 19.329], [8.062, 6.124, 18.024], [1.115, 10.178, 21.517], [9.878, 2.196, 18.082], [9.87, 7.774, 23.527], [4.602, 10.04, 19.365], [4.62, 8.922, 23.101], [1.114, 2.201, 21.71], [1.138, 4.679, 19.391], [7.976, 0.753, 17.728], [6.436, 0.832, 19.88], [6.311, 3.542, 19.751], [6.368, 6.336, 22.004], [4.617, 2.203, 21.711], [9.866, 6.337, 22.002], [6.367, 10.212, 23.48], [2.868, 10.215, 23.469], [9.888, 3.571, 19.67], [2.864, 2.525, 23.525], [4.635, 8.764, 17.623], [4.678, 4.775, 19.412], [2.828, 0.801, 19.825], [9.867, 2.524, 23.528], [9.791, 8.762, 19.537], [10.265, 1.527, 14.671], [4.857, 8.585, 15.599], [8.082, 9.977, 15.993], [4.58, 3.414, 15.852], [7.987, 6.851, 15.19], [3.043, 2.622, 12.303], [9.604, 2.111, 13.148], [7.958, 8.349, 14.132], [5.483, 0.989, 14.058], [4.28, 7.419, 13.905], [9.491, 6.991, 15.991], [1.097, 8.521, 17.82], [6.413, 0.808, 12.596], [8.911, 8.448, 12.647], [3.042, 7.185, 16.03], [3.816, 0.536, 13.773], [5.718, 2.552, 14.785], [8.11, 9.522, 11.496], [4.661, 1.066, 17.998], [9.614, -0.074, 14.819], [7.678, 5.473, 14.14], [7.997, 5.51, 12.41], [6.461, 7.241, 16.025]]}, "run_times": ["melt and quench of 2 cells with the learned potential PET-MAD, 64 runs (167 atoms): 2,345 to 8,513 s each on 4 vCPUs (AMD EPYC, Intel Xeon).", "r²SCAN relaxation, 126 runs (167 atoms): 116 to 744 s each on 16 vCPUs (AMD EPYC, Intel Xeon).", "HSE06 single point, 4 runs (167 atoms): 436 to 985 s each on 16 vCPUs (AMD EPYC, Intel Xeon).", "r²SCAN relaxation (167 atoms): 988 s on 16 vCPUs (Intel Xeon)."]}